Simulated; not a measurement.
{"formula": "B4C", "space_group": "Cm", "property": "core-level binding energy in X-ray photoemission", "of": {"line": "C 1s"}, "method": {"name": "HSE06 without the valence electrons' spin–orbit coupling, with a core electron taken out of one atom in a supercell of 90 atoms, and the valence electrons relaxed (ΔSCF)", "program": "dft", "known_error": "In our tests without moments, this calculation in HSE06 missed 25 measured lines of B to Ti by 0.45 eV on average, mostly on the low side."}, "notes": ["The hole leaves the supercell charged. The DFT code adds 0.35 eV for its periodic images, with the electrons' permittivity of 6.7 to 6.9 that it gives in r²SCAN.", "Counted from the valence band's top, an energy tells as much of that top as of the atom's charge, and a spectrum that is counted from the Fermi level would lie higher.", "The sites of C are numbered as the structure lists them, and a value without a site is the mean over its atoms.", "The energies are the calculation's own, with no measured line to set their scale. In the supercell, the DFT code's search for a lower state of the electrons was off. Satellites, vibrations and surfaces are left out.", "The remaining notes are on the crystal's structure and ground state.", "The gap in r²SCAN is typically 20 to 30% too narrow, by our tests."], "values": {"binding_energy_from_the_valence_band_top_eV": 281.72, "binding_energy_from_the_valence_band_top_by_site_eV": {"C1": 283.14, "C2": 281.08, "C3": 280.94}, "counted_from": "the valence band's top"}, "structure": {"cell": {"a": 8.753, "b": 5.594, "c": 5.045, "beta": 118.8}, "sites": [["B", "2a", 0, 0, 0], ["B", "2a", 0.1853, 0, 0.6569], ["B", "2a", 0.3835, 0, 0.6313], ["B", "2a", 0.694, 0, 0.8085], ["B", "4b", 0.0249, 0.1625, 0.324], ["B", "4b", 0.1327, 0.2567, 0.1186], ["B", "4b", 0.251, 0.2543, 0.5142], ["B", "4b", 0.3567, 0.161, 0.3041], ["C", "2a", 0.1965, 0, 0.9945], ["C", "2a", 0.5729, 0, 0.9234], ["C", "2a", 0.8176, 0, 0.701]], "relaxed_in": "r²SCAN", "starting_structure": "a calculated one from the Alexandria database"}, "ground_state": {"method": "r²SCAN", "program": "dft", "energy_above_hull_meV_per_atom": 0, "magnetic_order": "none"}, "notes_on_the_results": {"notes": ["The same calculation in plain r²SCAN gives a mean of 282.45 eV. Part of that difference is the core's own, and alike in all of the element's crystals."]}, "run_times": {"this_property": ["HSE06 single point (15 atoms, 48 k-points): 9 s on 16 vCPUs (AMD EPYC).", "r²SCAN DFPT permittivity and Born charges with their ground state (15 atoms, 80 k-points, 80-point k-mesh for the density and further k-points of its own for the field's response): 8 s on 16 vCPUs (AMD EPYC).", "pydefect, image-charge correction: 1 s on 4 vCPUs (AMD EPYC).", "HSE06 ΔSCF core-level binding energy from a ground state and a spin-polarised core-hole run, 3 runs (90 atoms, 8 k-points): 11 to 13 min each on 16 vCPUs (AMD EPYC), summing to 37 min.", "r²SCAN single point (15 atoms, 48 k-points): 4 s on 4 vCPUs (AMD EPYC).", "r²SCAN ΔSCF core-level binding energy from a ground state and a spin-polarised core-hole run, 3 runs (90 atoms, 8 k-points): 37 to 44 s each on 16 vCPUs (AMD EPYC), summing to 2.0 min.", "Together these used 10 vCPU-hours."]}}